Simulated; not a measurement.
{"formula": "P2S3", "space_group": "Pmn2_1", "property": "relaxed structure and formation energy", "method": {"name": "r²SCAN+rVV10", "program": "dft", "known_error": "On layered crystals in our tests, it missed measured formation enthalpies by 0.08 eV per atom and volumes by 1.9% on average. Its competing phases and elements may have used any of our builds. Put on one zero, their energies agreed within 0.13 meV per atom in nine of ten, but about one magnetic run in fifty ended in another state."}, "notes": ["A learned potential took the relaxation's first steps, and DFT finished it. No distortion of lower symmetry was looked for, except any that an order of spins or orbitals brings, so the crystal may be unstable against one.", "The hull is built from a list of measured and predicted phases of these elements, in the same method. Most of those were relaxed by a learned potential and then loosely by DFT, which in a few left the potential's cell as it was.", "A label such as S1 counts that element's sites, in the structure's order.", "The gap in r²SCAN+rVV10 is typically 20 to 30% too narrow, by our tests."], "values": {"formation_energy_eV_per_atom": -0.169, "energy_above_hull_meV_per_atom": 43, "cohesive_energy_eV_per_atom": 3.43, "band_gap_eV": 2.47, "gap_is_direct": false, "least_direct_gap_eV": 2.58, "density_g_per_cm3": 2.12, "volume_Å3_per_atom": 24.76, "magnetic_order": "none", "dimensions_of_bonding": 2, "is_polar": true, "nearest_neighbours_Å": {"P–S": 2.12}, "neighbours": {"P": "3 S (1 at 2.12, 1 at 2.14 and 1 at 2.15 Å)", "S1": "2 P at 2.15 Å (91° apart)", "S2": "2 P at 2.12 and 2.14 Å (105° apart)"}, "lowest_mixture_of_other_formulas": [{"formula": "P4S7", "space_group": "P2_1/c", "share_of_atoms": 0.733, "formation_energy_eV_per_atom": -0.223, "structure_is_from": "the Materials Project"}, {"formula": "PS", "space_group": "P2_1/c", "share_of_atoms": 0.267, "formation_energy_eV_per_atom": -0.182, "structure_is_by_analogy": true}], "energy_above_that_mixture_meV_per_atom": 43}, "measured": ["Measured on P2S3 (phase not stated): formation enthalpy -80 kJ/mol, or -0.166 eV/atom.", "Measured on P2S3 (phase not stated): formation enthalpy -19.2 kcal/mol (relative to white phosphorus).", "Measured on P2S3 (phase not stated): formation enthalpy -19.2 kcal/mol, or -0.167 eV/atom (relative to white phosphorus)."], "structure": {"cell": {"a": 10.699, "b": 5.223, "c": 4.431}, "sites": [["P", "4b", 0.1432, 0.111, 0], ["S", "2a", 0, 0.9267, 0.2609], ["S", "4b", 0.2206, 0.7659, 0.8168]], "relaxed_in": "r²SCAN+rVV10", "before_relaxation": {"source": "a calculated one from the Alexandria database", "space_group": "Pmn2_1", "cell": {"a": 10.674, "b": 5.863, "c": 4.695}, "sites": [["P", "4b", 0.1472, 0.1064, 0], ["S", "2a", 0, 0.9459, 0.2407], ["S", "4b", 0.2188, 0.7967, 0.8146]]}}, "notes_on_the_results": {"notes": ["Through its 3 S, P shares corners with 3 P (P–S–P 91 to 105°).", "The strongest bonds, judged by their lengths, form layers, and the shortest contact between those is S–S at 3.61 Å.", "The formation energy is relative to black P (measured enthalpies usually start from red P or else from white P, which lies higher) and orthorhombic S₈.", "Another structure of this formula, one from the Materials Project in space group P2_1/c, made of separate P₄S₆ molecules, lies 33 meV per atom below the crystal. That structure has a formation energy of −0.202 eV per atom and 23.4 Å³ per atom, and is listed with 40 atoms in its primitive cell. On its own mesh of k-points, that structure's gap is 2.3 eV in r²SCAN+rVV10.", "The PS in the mixture lies 24 meV per atom below a measured form, which is in space group C2/c (COD 2106562).", "No moments survive from a start with parallel spins.", "The band gap is indirect, from a point near k = (0.5, 0.38, 0.07) to a point near k = (0, 0.2, 0). The least direct gap lies at a point near k = (0.13, 0.29, 0). Here k is in the reciprocal axes of the conventional cell."]}, "run_times": {"relaxation_and_ground_state": ["The learned potential PET-MAD, first guess at the structure, which DFT may not use (10 atoms): 12 s on 4 vCPUs (AMD EPYC).", "r²SCAN+rVV10 single point (10 atoms, 48 k-points, spin-polarised): 14 s on 4 vCPUs (AMD EPYC).", "r²SCAN+rVV10 relaxation (10 atoms, 48 k-points, 9 steps): 24 s on 4 vCPUs (AMD EPYC).", "r²SCAN+rVV10 relaxation (10 atoms, 168 k-points, 2 steps): 8 s on 16 vCPUs (AMD EPYC).", "r²SCAN+rVV10 single point with band energies (10 atoms, 48 k-points, bands at 80 k-points): 8 s on 16 vCPUs (AMD EPYC).", "r²SCAN+rVV10 single point with band energies, 2 runs (10 atoms, 48 k-points): 13 s (bands at 33 k-points) and 17 s (bands at 35 k-points) on 4 vCPUs (AMD EPYC).", "Together these used 9.6 vCPU-minutes."]}}